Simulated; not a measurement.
{"formula": "Y6GaAl2", "space_group": "Immm", "property": "surface energy and work function", "of": {"face": "(1 0 1)", "terminations": ["Y, with Ga at 0.41 Å beneath it as cut", "Al, with 2 Y at 0.24 Å beneath it as cut"]}, "method": {"name": "r²SCAN on a slab", "program": "dft", "known_error": "In our r²SCAN tests, work functions were 0.2 eV too low on average and up to 0.7 (37 faces of 16 crystals), and five elements' mean surface energies within 21% of measurement; compounds' are untested."}, "notes": ["The surface stress is rough: in our test on one face of a metal, it went from 0.8 to 1.9 N/m with the mesh and the thickness.", "The cut breaks 21.4 Y–Y (3.53 to 3.78 Å), 8.6 Y–Al (3.02 to 3.25 Å), 8.6 Y–Ga (3.20 to 3.89 Å) and 1.4 Al–Al (2.77 Å) bonds per nm², for the two new faces together.", "The slab's two sides differ, so its energy and stress are their means, and any pair of numbers is in the order of the terminations.", "The slab is bare and stoichiometric. A learned potential (PET-OMat) chose its cut and starting positions, from which r²SCAN relaxed it, with its middle held. A reconstruction may have been missed, and no other thickness was tried."], "structure": {"cell": {"a": 9.679, "b": 9.836, "c": 10.455}, "sites": [["Y", "8l", 0, 0.2917, 0.3239], ["Y", "8m", 0.1951, 0, 0.2469], ["Y", "8n", 0.1762, 0.2654, 0], ["Ga", "2a", 0, 0, 0], ["Ga", "2c", 0.5, 0.5, 0], ["Al", "4e", 0.357, 0, 0], ["Al", "4j", 0.5, 0, 0.3778]], "relaxed_in": "r²SCAN", "starting_structure": "a calculated one from the Alexandria database", "slab": {"atoms": 36, "thickness_A": 14.2, "surface_cell": {"a": 8.66, "b": 8.66, "gamma": 69.2}}}, "values": {"mean_surface_energy_J_per_m2": 1.22, "work_function_eV": [3.25, 3.27], "mean_tensile_surface_stress_averaged_over_directions_N_per_m": 0.9, "outer_atoms_move_out_from_slab_middle_A": [{"Y": -0.27}, {"Al": -0.12}]}, "ground_state": {"method": "r²SCAN", "program": "dft", "energy_above_hull_meV_per_atom": 43, "magnetic_order": "none"}, "notes_on_the_results": {"notes": ["Another cut of this face gives 1.2 J/m²."]}, "run_times": {"this_property": ["The learned potential PET-OMat, first guess at the structure, which DFT may not use (18 atoms): 13 s on 4 vCPUs (AMD EPYC).", "The learned potential PET-OMat, screening and relaxations of candidate slabs, 3 runs (at most 112 atoms): from 72 s (1 face) to 6.2 min (13 faces) on 16 vCPUs, summing to 9.2 min.", "r²SCAN relaxation in a fixed cell, 6 runs (cell with vacuum): from 43 s (36 atoms, 25 k-points, 5 steps) to 2.3 min (72 atoms, 15 k-points, 6 steps) on 16 vCPUs, summing to 8.6 min.", "r²SCAN single point, 12 runs: from 35 s (36 atoms, 49 k-points, cell with vacuum) to 4.2 min (72 atoms, 28 k-points, cell with vacuum) on 16 vCPUs, summing to 21 min.", "Together these used 10 vCPU-hours.", "These runs were for 6 cuts of its faces together."]}}